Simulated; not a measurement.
{"formula": "Y3Ga3Al2", "space_group": "Cmcm", "property": "magnetic ground state among collinear orders", "method": {"name": "r²SCAN", "program": "dft", "known_error": "On metals with no moment on V to Ni or in an f shell in our tests, it told rightly whether a magnet has a net moment or is an antiferromagnet in 4 of 7, gave moments to 7 of 18 that have no magnetic order, and made weak magnets' moments several times too large. Its competing phases and elements may have used any of our builds. Put on one zero, their energies agreed within 0.13 meV per atom in nine of ten, but about one magnetic run in fifty ended in another state."}, "notes": ["The moments are spins alone, and a site's is that within a sphere whose radius is about 0.4 of its atom's shortest bond.", "A label such as Y1 counts that element's sites, in the structure's order.", "The polarisation is averaged over about 0.1 eV."], "caution": "Some of these results are doubtful; see the notes after them.", "values": {"magnetic_order": "ferromagnetic", "kind_of_order_is_decided_in_this_method": false, "net_moment_μB_per_formula_unit": 1.11, "magnetisation_T": 0.076, "site_moments_μB": {"Y1": 0.18, "Y2": 0.11}, "spin_polarisation_at_fermi_level_percent": 2, "list_of_orders": [{"order": "spins opposed in half of the Y1–Y1 pairs at 7.87 Å", "energy_meV_per_magnetic_atom": -0.8}, {"order": "parallel spins", "energy_meV_per_magnetic_atom": 0}, {"order": "spins opposed in all of the Y1–Y1 pairs at 7.87 Å", "energy_meV_per_magnetic_atom": 1.8}, {"order": "no moments", "energy_meV_per_magnetic_atom": 11.4}]}, "structure": {"cell": {"a": 4.298, "b": 10.946, "c": 14.471}, "sites": [["Y", "4c", 0, 0.1411, 0.25], ["Y", "8f", 0, 0.4268, 0.1147], ["Ga", "4c", 0, 0.8502, 0.25], ["Ga", "8f", 0, 0.1104, 0.0406], ["Al", "8f", 0, 0.2809, 0.5956]], "relaxed_in": "r²SCAN", "starting_structure": "a calculated one from the Alexandria database"}, "ground_state": {"method": "r²SCAN", "program": "dft", "energy_above_hull_meV_per_atom": 24}, "notes_on_the_results": {"notes": ["By their coarse meshes of k-points, the list's energies can be several meV off.", "The magnetic order is undecided, since the lowest states are too close to rank with confidence. One of them has opposed spins and no net moment, and the values are for another. DFT often gives a metal weak moments that the real one lacks, so this one's may not be real.", "No state is clearly lower than this one, of those found from ten collinear starts. The list's distances and energies, per Y, are from rougher runs with fewer k-points, on the structure relaxed from parallel spins. With the full k-points, and relaxed only where that promised a gain, the best other state lies 0.1 meV per Y lower. That is so slight that parallel spins are shown by convention. One rougher run, whose opposed spins are slight within the atomic spheres, ended 3.6 meV per Y above parallel spins, and isn't counted among the other states."]}}